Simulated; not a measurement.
{"formula": "ScPtAg2", "space_group": "I4/mmm", "property": "electric field gradients and quadrupole couplings", "method": {"name": "r²SCAN", "program": "dft", "known_error": "These runs use's own PAW data, which differ from the ground state's."}, "notes": ["The gradients are for atoms at rest. Vzz is the tensor's principal value of largest size. A coupling is the size of eQVzz/h, for the isotope's tabulated quadrupole moment Q (Stone, IAEA, INDC(NDS)-0833, 2021).", "Spin–orbit coupling is left out, which can move the gradients at and beside Pt. In our tests it moved some heavy elements' by next to nothing, and Bi's in Bi₂Se₃ by over half.", "We haven't compared a gradient at Pt with measurement, so the known error doesn't cover it."], "caution": "Some of these results are doubtful; see the notes after them.", "structure": {"cell": {"a": 3.907, "c": 8.958}, "sites": [["Sc", "2a", 0, 0, 0], ["Pt", "2b", 0, 0, 0.5], ["Ag", "4d", 0, 0.5, 0.25]], "relaxed_in": "r²SCAN", "starting_structure": "a calculated one from the Alexandria database"}, "values": {"sites": {"Sc": {"Vzz_1e21_V_per_m2": 1.58, "asymmetry": 0.0, "isotope": "45Sc", "quadrupole_coupling_size_MHz": 8.4, "highest_NQR_line_MHz": 1.8}, "Pt": {"Vzz_1e21_V_per_m2": -31.1, "asymmetry": 0.0, "Vzz_axis": "along c"}, "Ag": {"Vzz_1e21_V_per_m2": -2.04, "asymmetry": 0.0}}}, "ground_state": {"method": "r²SCAN", "program": "dft", "energy_above_hull_meV_per_atom": 85, "magnetic_order": "none"}, "notes_on_the_results": {"notes": ["By Löwdin's projections in the DFT code, Pt's d orbitals hold 9.17 electrons, and dxy + dx²−y² − (dxz + dyz)/2 − dz² is −0.06, with z along the axis of Vzz. These counts move charge from anions to cations, so they compare only between sites with like neighbours, and to about 0.03 electron. A positive imbalance makes Vzz more positive, but uneven p orbitals, which aren't counted, often outweigh it.", "The gradient at Pt is what is left of large parts that cancel.", "At Sc and Ag, a coarser mesh of k-points may change the gradient by up to a quarter, or by 0.04 × 10²¹ V/m² where it is small."]}, "run_times": {"this_property": ["r²SCAN single point with electric field gradients (4 atoms, 16,000 k-points): 3.4 min on 4 vCPUs (Intel Xeon).", "r²SCAN single point with electric field gradients on a coarser k-mesh as a check (4 atoms, 6,561 k-points): 5.5 min on 4 vCPUs (Intel Xeon).", "r²SCAN single point (4 atoms, 3,200 k-points): 30 s on 4 vCPUs (AMD EPYC).", "Together these used 38 vCPU-minutes."]}}